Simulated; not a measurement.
{"formula": "Sn3Ir2Te3", "space_group": "R-3", "property": "electric field gradients and quadrupole couplings", "method": {"name": "r²SCAN+rVV10", "program": "dft", "known_error": "These runs use's own PAW data, which differ from the ground state's."}, "notes": ["The gradients are for atoms at rest. Vzz is the tensor's principal value of largest size. A coupling is the size of eQVzz/h, for the isotope's tabulated quadrupole moment Q (Stone, IAEA, INDC(NDS)-0833, 2021). A site's number counts its element's sites in the structure's order.", "Spin–orbit coupling is left out, which can move the gradients at and beside Sn, Ir and Te. In our tests it moved some heavy elements' by next to nothing, and Bi's in Bi₂Se₃ by over half.", "The remaining notes are on the crystal's structure and ground state.", "Without spin–orbit coupling, a narrow gap in r²SCAN+rVV10 of a compound of Sb, Te, Hg or Tl can be too wide as well as too narrow."], "caution": "Some of these results are doubtful; see the notes after them.", "structure": {"cell": {"a": 13.238, "c": 16.242}, "sites": [["Sn", "18f", 0.0017, 0.1644, 0.3393], ["Sn", "18f", 0.0555, 0.7854, 0.9449], ["Ir", "6c", 0, 0, 0.2499], ["Ir", "18f", 0.0008, 0.5003, 0.7517], ["Te", "18f", 0.0163, 0.1797, 0.834], ["Te", "18f", 0.053, 0.6016, 0.1016]], "relaxed_in": "r²SCAN+rVV10", "starting_structure": "a calculated one from the Materials Project"}, "values": {"sites": {"Sn1": {"Vzz_1e21_V_per_m2": -37.8, "asymmetry": 0.5}, "Sn2": {"Vzz_1e21_V_per_m2": -37.7, "asymmetry": 0.49}, "Ir1": {"Vzz_1e21_V_per_m2": -3.89, "asymmetry": 0.0, "Vzz_axis": "along c", "isotope": "191Ir", "quadrupole_coupling_size_MHz": 76.8, "highest_NQR_line_MHz": 38.4}, "Ir2": {"Vzz_1e21_V_per_m2": -2.07, "asymmetry": 0.57, "Vzz_axis": "at 57° to its shortest bond (to Sn)", "isotope": "191Ir", "quadrupole_coupling_size_MHz": 40.8, "highest_NQR_line_MHz": 21.5}, "Te1": {"Vzz_1e21_V_per_m2": 8.39, "asymmetry": 0.99}, "Te2": {"Vzz_1e21_V_per_m2": -7.99, "asymmetry": 0.89}}}, "ground_state": {"method": "r²SCAN+rVV10", "program": "dft", "energy_above_hull_meV_per_atom": 0, "magnetic_order": "none"}, "notes_on_the_results": {"notes": ["By Löwdin's projections in the DFT code, Ir1's d orbitals hold 8.19 electrons, and dxy + dx²−y² − (dxz + dyz)/2 − dz² is −0.06, with z along the axis of Vzz; Ir2's d orbitals hold 8.19 electrons, and dxy + dx²−y² − (dxz + dyz)/2 − dz² is −0.05, with z along the axis of Vzz. These counts move charge from anions to cations, so they compare only between sites with like neighbours, and to about 0.03 electron. A positive imbalance makes Vzz more positive, but uneven p orbitals, which aren't counted, often outweigh it.", "The gradient at Ir1 and Ir2 is less sure than the known error says.", "Where the asymmetry is near 1, Vzz's sign and axis say little."]}, "run_times": {"this_property": ["r²SCAN+rVV10 single point with electric field gradients (32 atoms, 54 k-points): 2.8 min on 4 vCPUs (Intel Xeon).", "r²SCAN+rVV10 single point (32 atoms, 54 k-points): 45 s on 16 vCPUs (AMD EPYC).", "Together these used 23 vCPU-minutes."]}}